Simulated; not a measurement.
{"formula": "TiPt8", "space_group": "I4/mmm", "property": "a calculation that gave no result", "of": {"calculation": "a search for hops corrected by DFT", "settings": {"ion": "Pt", "by": "interstitial", "directions": 3}}, "method": {"name": "a search for hops corrected by DFT, for the crystal as relaxed in r²SCAN", "program": "UPET 0.3.1, and the DFT code"}, "structure": {"cell": {"a": 8.346, "c": 3.915}, "sites": [["Ti", "2a", 0, 0, 0], ["Pt", "8h", 0.3382, 0.3382, 0], ["Pt", "8i", 0.3289, 0, 0]], "relaxed_in": "r²SCAN", "starting_structure": "a measured one from the Crystallography Open Database"}, "ground_state": {"method": "r²SCAN", "program": "dft", "energy_above_hull_meV_per_atom": 0, "magnetic_order": "none"}, "notes_on_the_results": {"notes": ["No barrier is given for interstitial Pt in all three directions, since one candidate hop was only screened, and not followed to its saddle, and the learned potential errs too much for this defect to be sure that this hop isn't the lowest. The search ran in the learned potential PET-MAD, in a supercell of 72 atoms that repeats every 11.4 Å, with the crystal's lattice held. The interstitial is neutral, since the crystal is a metal. As the potential relaxes it, without DFT, the interstitial can rest in several forms. Form A is at (0.05, 0.05, 0.00), with 1 Ti at 2.25 Å and 8 Pt at 2.56 to 2.78 Å (1 atom of Ti has moved 1.7 Å). Form B, which is 0.03 eV lower, is a pair of Pt atoms 2.36 Å apart that share one Pt1 site. Form C, which is 0.13 eV higher, is at (0.09, 0.15, 0.00), with 1 Ti at 2.21 Å and 5 Pt at 2.37 to 2.66 Å. Form D, which is 0.60 eV higher, is at (0.00, 0.33, 0.50), with 6 Pt at 2.40 to 2.45 Å and 2 Ti at 3.33 to 3.37 Å. In r²SCAN, with the potential's correction for the cell's size, form B is the lowest, and form C is 0.19 eV higher and form A is 0.23 eV higher. Energies are counted from the interstitial's lowest form, and the potential's values, with the same correction for the cell's size, are in brackets. Those, and the lengths of the hops, come from structures that the potential relaxed and DFT didn't. The interstitial's hops calculated in r²SCAN are one from form B to form B, in which 3 atoms move together, by 2.47, 1.19 and 1.19 Å, with its saddle at 0.87 eV (0.65); one from form A to form A, of 0.82 Å along a, at 1.23 eV (0.77). The potential's own energies, on structures that it relaxed and DFT didn't, give 0.77 eV. Taken as they stand, DFT's give a path in all three directions at 1.23 eV, which includes +0.01 eV for the cell's size, from structures that the potential relaxed and DFT didn't. That figure fails a check, so it may be far off, and doesn't count as a value. The path also needs 2 other kinds of hop, with lower saddles, which only the potential calculated. In the supercell the potential has 0.17 eV for the saddle that limits its own easiest path, and on the same structures, with no atom moved, a second potential, PET-OMat, has −0.19 eV."]}, "run_times": {"this_calculation": ["The learned potential PET-MAD, relaxations and nudged elastic bands for an interstitial's hops (73 atoms, at least 11 paths, minima and saddles relaxed again with 289 atoms): 36 min on 16 vCPUs (Intel Xeon).", "The learned potential PET-MAD, finite-difference Hessian to precondition DFT's steps, 5 runs (73 atoms): 1.8 to 2.9 min each on 4 vCPUs (AMD EPYC), summing to 12 min.", "r²SCAN single point, 14 runs (73 atoms, 75 k-points): 4.8 to 26 min each on 16 vCPUs, summing to 3.2 h.", "Together these used 62 vCPU-hours."]}}